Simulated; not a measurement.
{"material": "amorphous Al₀.₈B₀.₂O₁.₅ on AlGaAs₂", "family": "amorphous insulators on silicon, germanium and other cubic channels", "design": {"channel": "AlGaAs2", "host": "Al", "guest": "B", "share": 0.2, "nitrogen": 0}, "what": "one cell of amorphous Al₀.₈B₀.₂O₁.₅", "formula": "Al40B10O75", "method": "Quenched from the melt with the learned potential PET-MAD, which also gave the vibrations, and relaxed with its cell in r²SCAN (our DFT code). The gap with vibrations is from one snapshot, so its difference from the gap at rest is noisy. A gap is at Γ. It passes over one filled level for every 20 anions, and up to as many empty ones that are spread over fewer than ten atoms. Our DFT code is version 0.2.0, and VASP is version 6.6.1, in our patched build r10. PET-MAD gives forces in two ways, as the gradient of its energy and by a quicker direct prediction, which needn't agree with it. This cell was quenched with the gradient, and the glasses in the method's own check against measurements with the direct forces. The optical permittivity is from r²SCAN in VASP.", "check_against_measurements": {"summary": "This method failed its check, against internal photoemission from one group on 12 channels and photoemission from seven groups on silicon. Between channels, a change in the insulator's conduction edge over the channel's valence edge was 0.68 eV off (root mean square), where 0.5 was allowed and predicting no change gives 0.70. A change of insulator was 0.69 eV off for electrons, against 0.64, and 0.87 for holes, against 0.92. Without silica, both were about twice as far off as predicting no change. Against internal photoemission, the conduction edges of insulators other than silica lay 0.5 eV too low on silicon, on average, and 0.5 eV too high on germanium. Barriers for holes were 0.7 eV too high on average, and Al₂O₃'s and HfO₂'s on silicon 0.9 to 2.3 eV too high. Nine of the alloy channels weren't compared, SiGe among them. The channel's gap, which the barrier for electrons subtracts, is unchecked, as are the density, the permittivity and the bonds.", "properties": {}}, "caveats": ["By our own rule, a cell is partly crystallised if its cations' strongest Bragg peak is over half a perfect crystal's. Glassy ones have 0.15 to 0.4 of it, and some lie between.", "The hybrid's gaps of these glasses can miss those of real films by about 2 eV either way. Silica's is 9.9 eV against a measured 8.9 (Afanas'ev and Stesmans, 2000)."], "quench_ps": 14.1, "partly_crystallised": false, "density_g_cm3": 2.352, "optical_permittivity_zz": 2.341, "gap_ev": {"r2scan": 4.64, "hse06": 5.693, "dielectric_dependent_pbe0": 8.213, "dielectric_dependent_pbe0_with_vibrations": 7.88}, "cations": {"Al": {"anions_around": 4.325, "median_bond_angstrom": 1.796}, "B": {"anions_around": 2.9, "median_bond_angstrom": 1.366}}, "largest_force_left_ev_angstrom": 0.036, "structure_from_learned_potential": {"lattice_angstrom": [[11.872, 0.0, 0.0], [0.0, 11.872, 0.0], [0.0, 0.0, 11.872]], "sites_fractional": [["O", 0.2942, 0.0587, 0.3222], ["O", 0.1183, 0.6637, 0.5148], ["O", 0.9074, 0.8123, 0.4295], ["O", 0.4662, 0.6559, 0.6969], ["Al", 0.3923, 0.708, 0.9635], ["B", 0.0278, 0.2913, 0.3335], ["Al", 0.807, 0.793, 0.5422], ["Al", 0.8317, 0.5394, 0.155], ["O", 0.121, 0.3036, 0.2611], ["O", 0.9686, 0.9443, 0.8309], ["Al", 0.2363, 0.5395, 0.987], ["B", 0.6498, 0.0353, 0.7179], ["B", 0.5511, 0.2704, 0.9184], ["O", 0.7826, 0.6483, 0.5193], ["O", 0.068, 0.8542, 0.5966], ["O", 0.1497, 0.2709, 0.6316], ["O", 0.3997, 0.2588, 0.6451], ["Al", 0.7937, 0.5093, 0.587], ["Al", 0.016, 0.4695, 0.0364], ["Al", 0.9935, 0.2486, 0.8972], ["O", 0.8015, 0.646, 0.2675], ["Al", 0.4438, 0.719, 0.369], ["Al", 0.0106, 0.2974, 0.5687], ["Al", 0.1542, 0.3068, 0.1153], ["O", 0.1789, 0.9098, 0.1765], ["Al", 0.3982, 0.7359, 0.5903], ["Al", 0.0595, 0.7859, 0.4505], ["Al", 0.2014, 0.9387, 0.5736], ["O", 0.0888, 0.5668, 0.9449], ["O", 0.9821, 0.5296, 0.1762], ["O", 0.6849, 0.2547, 0.3002], ["O", 0.0718, 0.8021, 0.0039], ["O", 0.9298, 0.243, 0.3094], ["Al", 0.0888, 0.1458, 0.6895], ["O", 0.0427, 0.7172, 0.2985], ["B", 0.4058, 0.4121, 0.8774], ["O", 0.5568, 0.0574, 0.6729], ["O", 0.0522, 0.3369, 0.4354], ["Al", 0.6652, 0.3081, 0.1473], ["B", 0.9217, 0.4297, 0.7349], ["O", 0.534, 0.7041, 0.9403], ["O", 0.6286, 0.586, 0.0788], ["O", 0.603, 0.7231, 0.3922], ["Al", 0.1629, 0.7169, 0.6513], ["Al", 0.8475, 0.0211, 0.8703], ["Al", 0.8194, 0.581, 0.8861], ["Al", 0.7557, 0.1631, 0.9964], ["O", 0.3583, 0.5955, 0.0575], ["Al", 0.8123, 0.1742, 0.2607], ["O", 0.9256, 0.84, 0.1712], ["O", 0.1706, 0.4551, 0.0972], ["O", 0.1662, 0.0196, 0.7026], ["O", 0.2502, 0.2062, 0.0813], ["O", 0.2701, 0.0593, 0.5216], ["O", 0.6617, 0.5013, 0.6473], ["O", 0.4467, 0.6356, 0.2438], ["O", 0.2471, 0.589, 0.6545], ["O", 0.3474, 0.806, 0.2904], ["Al", 0.7069, 0.3953, 0.3395], ["O", 0.1866, 0.519, 0.346], ["Al", 0.5438, 0.536, 0.1969], ["Al", 0.4596, 0.1633, 0.7331], ["Al", 0.0809, 0.7973, 0.1554], ["O", 0.2764, 0.4207, 0.4991], ["O", 0.3646, 0.1008, 0.8216], ["O", 0.9635, 0.1684, 0.621], ["O", 0.8634, 0.5044, 0.0083], ["Al", 0.3323, 0.7045, 0.1701], ["O", 0.7516, 0.4253, 0.1964], ["O", 0.2939, 0.6635, 0.8668], ["O", 0.2003, 0.9728, 0.9408], ["O", 0.8867, 0.7057, 0.9059], ["O", 0.8625, 0.1721, 0.8909], ["O", 0.7693, 0.0116, 0.0016], ["Al", 0.2795, 0.9405, 0.0637], ["O", 0.9198, 0.4096, 0.6187], ["O", 0.4805, 0.823, 0.4985], ["O", 0.5308, 0.3869, 0.1692], ["Al", 0.2846, 0.2889, 0.5675], ["Al", 0.1084, 0.5799, 0.2407], ["O", 0.6799, 0.863, 0.5186], ["O", 0.6324, 0.2545, 0.0031], ["Al", 0.5781, 0.5605, 0.7444], ["O", 0.0749, 0.7376, 0.771], ["O", 0.9728, 0.3665, 0.8112], ["O", 0.5679, 0.2207, 0.8208], ["O", 0.8184, 0.0317, 0.2458], ["B", 0.43, 0.3264, 0.198], ["Al", 0.87, 0.9755, 0.1236], ["Al", 0.057, 0.9419, 0.9549], ["O", 0.4351, 0.2178, 0.1628], ["Al", 0.2356, 0.5633, 0.4904], ["Al", 0.3434, 0.5717, 0.7628], ["Al", 0.253, 0.9202, 0.3086], ["Al", 0.2283, 0.07, 0.8332], ["O", 0.9811, 0.0255, 0.0422], ["O", 0.3699, 0.046, 0.0956], ["O", 0.1828, 0.679, 0.1566], ["B", 0.5939, 0.8096, 0.4737], ["Al", 0.2379, 0.3689, 0.3561], ["O", 0.3614, 0.6486, 0.4725], ["O", 0.1023, 0.164, 0.8407], ["Al", 0.8966, 0.7589, 0.2911], ["O", 0.7905, 0.2227, 0.1216], ["O", 0.0302, 0.3159, 0.0252], ["O", 0.7805, 0.4612, 0.4431], ["O", 0.7417, 0.0121, 0.7657], ["O", 0.2789, 0.8158, 0.629], ["Al", 0.7115, 0.6075, 0.392], ["B", 0.6077, 0.625, 0.9723], ["O", 0.3513, 0.8116, 0.0576], ["O", 0.2954, 0.445, 0.8813], ["O", 0.4588, 0.3375, 0.9443], ["Al", 0.0312, 0.6969, 0.9069], ["O", 0.3485, 0.3778, 0.2544], ["O", 0.463, 0.4773, 0.798], ["Al", 0.9807, 0.8441, 0.7183], ["B", 0.2812, 0.113, 0.4209], ["B", 0.3481, 0.1552, 0.1151], ["O", 0.8589, 0.5247, 0.7538], ["O", 0.6673, 0.5796, 0.877], ["O", 0.6112, 0.5131, 0.33], ["O", 0.2759, 0.2302, 0.4258], ["O", 0.1662, 0.8862, 0.4224], ["O", 0.8506, 0.8123, 0.6749]]}, "structure_after_r2scan": {"lattice_angstrom": [[11.683, 0.266, -0.141], [0.266, 11.981, 0.035], [-0.141, 0.035, 12.051]], "sites_fractional": [["O", 0.2807, 0.0576, 0.3252], ["O", 0.1153, 0.6665, 0.5144], ["O", 0.8998, 0.8157, 0.4244], ["O", 0.4719, 0.6558, 0.6914], ["Al", 0.3825, 0.7149, 0.9579], ["B", 0.0311, 0.2894, 0.3357], ["Al", 0.8004, 0.7956, 0.5337], ["Al", 0.8369, 0.5392, 0.1586], ["O", 0.1246, 0.3086, 0.2667], ["O", 0.9747, 0.9428, 0.8234], ["Al", 0.236, 0.5276, 0.9889], ["B", 0.6593, 0.0324, 0.7306], ["B", 0.5513, 0.2731, 0.9213], ["O", 0.7794, 0.6511, 0.5131], ["O", 0.0632, 0.8582, 0.5956], ["O", 0.1499, 0.2717, 0.6329], ["O", 0.4016, 0.2524, 0.6539], ["Al", 0.7965, 0.5138, 0.5795], ["Al", 0.0215, 0.4698, 0.0407], ["Al", 0.9939, 0.2515, 0.9007], ["O", 0.8024, 0.6479, 0.2651], ["Al", 0.4349, 0.7118, 0.3649], ["Al", 0.0087, 0.3048, 0.5689], ["Al", 0.1542, 0.3004, 0.1223], ["O", 0.1701, 0.9119, 0.1742], ["Al", 0.3976, 0.7334, 0.5852], ["Al", 0.0548, 0.7906, 0.4509], ["Al", 0.1964, 0.9395, 0.5743], ["O", 0.0895, 0.5657, 0.9476], ["O", 0.9903, 0.5289, 0.1799], ["O", 0.6953, 0.2578, 0.2993], ["O", 0.0792, 0.7957, 0.9984], ["O", 0.944, 0.2272, 0.3066], ["Al", 0.087, 0.1507, 0.6907], ["O", 0.0403, 0.7221, 0.3024], ["B", 0.4085, 0.4188, 0.8685], ["O", 0.5614, 0.05, 0.6863], ["O", 0.0425, 0.3403, 0.4353], ["Al", 0.6736, 0.3121, 0.1485], ["B", 0.9261, 0.4379, 0.7405], ["O", 0.5275, 0.7053, 0.9418], ["O", 0.6202, 0.5781, 0.0763], ["O", 0.5948, 0.7215, 0.3831], ["Al", 0.1615, 0.7176, 0.6503], ["Al", 0.8608, 0.0228, 0.8877], ["Al", 0.821, 0.5872, 0.892], ["Al", 0.7545, 0.1695, 0.9957], ["O", 0.3495, 0.6004, 0.0471], ["Al", 0.8208, 0.1689, 0.2601], ["O", 0.9207, 0.835, 0.1626], ["O", 0.1797, 0.4403, 0.0895], ["O", 0.1676, 0.0218, 0.7035], ["O", 0.2487, 0.1944, 0.0918], ["O", 0.2649, 0.0559, 0.5225], ["O", 0.6725, 0.5017, 0.6503], ["O", 0.4363, 0.6273, 0.2416], ["O", 0.2505, 0.5889, 0.6509], ["O", 0.3386, 0.8036, 0.2869], ["Al", 0.7156, 0.3961, 0.338], ["O", 0.1886, 0.5185, 0.3509], ["Al", 0.5407, 0.5326, 0.1937], ["Al", 0.4617, 0.156, 0.7439], ["Al", 0.0777, 0.7976, 0.1491], ["O", 0.2777, 0.4164, 0.5031], ["O", 0.3671, 0.0959, 0.8293], ["O", 0.9609, 0.1791, 0.6185], ["O", 0.8667, 0.5105, 0.0142], ["Al", 0.3258, 0.7034, 0.1653], ["O", 0.7612, 0.425, 0.1976], ["O", 0.2968, 0.6865, 0.8471], ["O", 0.2035, 0.9744, 0.9446], ["O", 0.8842, 0.7113, 0.9103], ["O", 0.8656, 0.1753, 0.8985], ["O", 0.7588, 0.0206, 0.003], ["Al", 0.2793, 0.9434, 0.0717], ["O", 0.924, 0.4223, 0.6239], ["O", 0.4711, 0.8191, 0.4918], ["O", 0.5312, 0.384, 0.1706], ["Al", 0.2858, 0.2856, 0.5718], ["Al", 0.1047, 0.5896, 0.2543], ["O", 0.6707, 0.8653, 0.5001], ["O", 0.6368, 0.2708, 0.004], ["Al", 0.5849, 0.5604, 0.7437], ["O", 0.0678, 0.734, 0.7654], ["O", 0.9752, 0.3648, 0.8119], ["O", 0.5705, 0.2106, 0.8334], ["O", 0.8254, 0.0276, 0.2417], ["B", 0.4347, 0.3208, 0.2014], ["Al", 0.8605, 0.9716, 0.1166], ["Al", 0.064, 0.9307, 0.9448], ["O", 0.4411, 0.2143, 0.1615], ["Al", 0.2365, 0.5611, 0.4943], ["Al", 0.3484, 0.5819, 0.7608], ["Al", 0.2426, 0.9203, 0.3098], ["Al", 0.2294, 0.0669, 0.8345], ["O", 0.9664, 0.0065, 0.0209], ["O", 0.3771, 0.0374, 0.1107], ["O", 0.177, 0.6757, 0.1616], ["B", 0.5845, 0.8088, 0.4624], ["Al", 0.243, 0.368, 0.3608], ["O", 0.3609, 0.6439, 0.4711], ["O", 0.1031, 0.1649, 0.841], ["Al", 0.8918, 0.7637, 0.2873], ["O", 0.7956, 0.2189, 0.1227], ["O", 0.0282, 0.315, 0.0301], ["O", 0.7868, 0.4635, 0.4404], ["O", 0.7558, 0.0155, 0.7768], ["O", 0.2763, 0.8137, 0.6258], ["Al", 0.7117, 0.6093, 0.3849], ["B", 0.6018, 0.6227, 0.9721], ["O", 0.3452, 0.8105, 0.0603], ["O", 0.2977, 0.4614, 0.8697], ["O", 0.4537, 0.3398, 0.9376], ["Al", 0.0306, 0.6956, 0.9015], ["O", 0.3542, 0.3689, 0.2628], ["O", 0.4706, 0.4795, 0.7947], ["Al", 0.9733, 0.8466, 0.7121], ["B", 0.2749, 0.1103, 0.424], ["B", 0.3533, 0.1476, 0.1241], ["O", 0.8704, 0.5354, 0.7657], ["O", 0.6671, 0.5806, 0.8791], ["O", 0.615, 0.5141, 0.3239], ["O", 0.2767, 0.2269, 0.4318], ["O", 0.159, 0.8885, 0.4227], ["O", 0.8427, 0.8177, 0.6649]]}, "run_times": ["r²SCAN and HSE06 on the channel's crystal in our DFT code (8 atoms): 41 s on 16 vCPUs (AMD EPYC).", "melt and quench of the insulator on the channel with PET-MAD, 10 runs (260 atoms): 678 to 2,804 s each on 16 vCPUs (AMD EPYC, Intel Xeon).", "r²SCAN relaxation of the stack in our DFT code, 10 runs (260 atoms): 197 to 382 s each on 16 vCPUs (AMD EPYC, Intel Xeon).", "melt, quench and vibrations of the glass with PET-MAD, on its energy's gradient, 6 runs (125 atoms): 3,114 to 3,451 s each on 4 vCPUs (Intel Xeon).", "r²SCAN relaxation of the glass in our DFT code, 6 runs (125 atoms): 137 to 640 s each on 16 vCPUs (AMD EPYC, Intel Xeon).", "levels of the glass in our DFT code, once with HSE06 and twice with dielectric-dependent PBE0, 6 runs (125 atoms): 153 to 411 s each on 16 vCPUs (AMD EPYC, Intel Xeon)."]}